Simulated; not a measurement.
{"formula": "Sc2PdAu", "space_group": "P4/mmm", "property": "relaxed structure and formation energy", "method": {"name": "r²SCAN", "program": "our DFT code", "known_error": "On alloys and other crystals with few anions or none in our tests, it missed measured formation enthalpies by 0.05 eV per atom and volumes by 1.5% on average. Its competing phases and elements may have used any of our builds. Put on one zero, their energies agreed within 0.13 meV per atom in nine of ten, but about one magnetic run in fifty ended in another state."}, "notes": ["A learned potential took the relaxation's first steps, and DFT finished it. No distortion of lower symmetry was looked for, except any that an order of spins or orbitals brings, so the crystal may be unstable against one.", "The values with spin–orbit coupling rest on a further run, with no atom moved. All the others leave it out. In our tests on six compounds, our DFT code and VASP differed by 0.01 eV per atom on average in the coupling's effect on the formation energy.", "The hull is built from a list of measured and predicted phases of these elements, in the same method. Most of those were relaxed by a learned potential and then loosely by DFT, which in a few left the potential's cell as it was.", "In our tests the cohesive energies of 22 transition metals missed by 0.4 eV per atom on average, and a compound carries its elements' errors in proportion.", "The states at the Fermi level are averaged over about 0.1 eV.", "The formation energy is relative to hcp Sc (ferromagnetic in r²SCAN, unlike the real metal; the moments lower that metal by about 40 meV per Sc atom), fcc Pd (ferromagnetic in r²SCAN, unlike the real metal; the moments lower that metal by about 10 meV per Pd atom) and fcc Au."], "structure": {"cell": {"a": 3.338, "c": 6.688}, "sites": [["Sc", "2g", 0, 0, 0.2428], ["Pd", "1c", 0.5, 0.5, 0], ["Au", "1d", 0.5, 0.5, 0.5]], "relaxed_in": "r²SCAN", "before_relaxation": {"source": "a calculated one from the Alexandria database", "space_group": "P4/mmm", "cell": {"a": 3.338, "c": 6.806}, "sites": [["Sc", "2g", 0, 0, 0.2455], ["Pd", "1c", 0.5, 0.5, 0], ["Au", "1d", 0.5, 0.5, 0.5]]}}, "values": {"formation_energy_eV_per_atom": -0.876, "energy_above_hull_meV_per_atom": 8, "cohesive_energy_eV_per_atom": 4.77, "band_gap_eV": 0.0, "states_at_fermi_level_per_eV_per_atom": 0.65, "unenhanced_sommerfeld_coefficient_mJ_per_K2_per_mol_of_atoms": 1.54, "density_g_per_cm3": 8.76, "volume_Å3_per_atom": 18.63, "magnetic_order": "none", "formation_energy_with_spin_orbit_eV_per_atom": -0.894, "band_gap_with_spin_orbit_eV": 0.0, "states_at_fermi_level_with_spin_orbit_per_eV_per_atom": 0.59, "dimensions_of_bonding": 3, "is_polar": false, "nearest_neighbours_Å": {"Sc–Pd": 2.87, "Sc–Au": 2.92}, "neighbours": {"Sc": "4 Pd at 2.87 Å, 4 Au at 2.92 Å and 6 Sc (1 at 3.25, 4 at 3.34 and 1 at 3.44 Å)", "Pd": "8 Sc at 2.87 Å, 4 Pd at 3.34 Å and 2 Au at 3.34 Å", "Au": "8 Sc at 2.92 Å, 4 Au at 3.34 Å and 2 Pd at 3.34 Å"}, "lowest_mixture_of_other_formulas": [{"formula": "ScPd", "space_group": "Pm-3m", "share_of_atoms": 0.5, "formation_energy_eV_per_atom": -0.908, "structure_is_from": "the Materials Project"}, {"formula": "ScAu", "space_group": "Cmcm", "share_of_atoms": 0.5, "formation_energy_eV_per_atom": -0.86, "structure_is_by_analogy": true}], "energy_above_that_mixture_meV_per_atom": 8}, "notes_on_the_results": {"notes": ["The ScAu in the mixture lies 5 meV per atom below a measured form, which is in space group Pm-3m (COD 1510291).", "Another structure of this formula, one from the Materials Project in space group Fm-3m, lies 1 meV per atom above the crystal, which counts as a tie, and has nearly the same volume.", "No lower state came from starting with parallel or opposed spins."]}, "run_times": {"relaxation_and_ground_state": ["The learned potential PET-MAD, first guess at the structure, which DFT may not use (4 atoms): 11 s on 4 vCPUs (AMD EPYC).", "Our DFT code, r²SCAN single point, 11 runs: from 5 s (4 atoms, 432 k-points, light settings) to 19 s (8 atoms, 256 k-points, spin-polarised, light settings) on 4 vCPUs (AMD EPYC), summing to 1.9 min.", "Our DFT code, r²SCAN relaxation (4 atoms, 486 k-points, 7 steps): 12 s on 4 vCPUs (AMD EPYC).", "Our DFT code, r²SCAN relaxation (4 atoms, 2,744 k-points, 7 steps): 12 s on 16 vCPUs (AMD EPYC).", "Our DFT code, r²SCAN single point with band energies (4 atoms, 576 k-points, bands at 270 k-points): 10 s on 4 vCPUs (AMD EPYC).", "Our DFT code, r²SCAN single point with density of states (4 atoms, 1,728 k-points): 17 s on 4 vCPUs (AMD EPYC).", "Our DFT code, r²SCAN+SOC single point with density of states (4 atoms, 1,728 k-points): 13 s on 16 vCPUs (AMD EPYC).", "Together these used 17 vCPU-minutes."]}}